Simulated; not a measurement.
{"molecule": "Ti(CF3)(OMe)3", "what": "The cross section and rate for the ionisation of trimethoxo(trifluoromethyl)titanium by electrons, with its polarisability, in the gas", "formula": "C4H9F3O3Ti", "ligands": {"CF3": "trifluoromethyl", "OMe": "methoxo"}, "about": "Each species is calculated as one molecule in vacuum, in its lowest form found. Molecules are chosen to fill series, and some have never been made.", "series": ["The ions of M(CF3)(OMe)3, in the gas", "The ions of Ti(OMe)3X, in the gas", "The ions of Ti(CF3)₄₋ₙ(OMe)ₙ, in the gas"], "method": {"structure": "The lowest form found of the neutral, a singlet, from starts that the learned potential OrbMol-v2 proposed. It was relaxed in ωB97X-D3(BJ), in PySCF.", "cross_section": "The binary-encounter-Bethe (BEB) model of Kim and Rudd (Phys. Rev. A 50, 3954), a formula with no fitted constant, on the binding and kinetic energies of Hartree–Fock orbitals from PySCF 2.15.1. Those are in def2-TZVP. The level with the largest share (98%) of the orbital that ωB97X-D3(BJ)'s ion lacks is moved to ωB97M-V's vertical ionisation energy, as is any that lies above that, and the others keep Hartree–Fock's energies, which are often too deep. The rates depend strongly on those levels, so they're rougher than the peak. It's the total over all the ions that a collision gives, but leaves out excitation followed by autoionisation. Orbitals of like energies are listed together. Atoms beyond Ne have that basis uncontracted, and SBKJC core potentials, after Huo and Kim (Chem. Phys. Lett. 319, 576). Ionisation from those cores is left out.", "on_G₀W₀'s_levels": "The same sum, on ωB97X-D3(BJ)'s orbitals in that basis, with their binding energies from PySCF's G₀W₀ (density-fitted, by analytic continuation), and with no level moved. Each estimates a band of the photoelectron spectrum, without spin–orbit coupling, though beyond about 20 eV a real band often breaks up into satellites. Levels that DFT puts deeper than 40 eV only keep DFT's energies, and are marked so. A level's make-up is Löwdin's, in the free atoms' orbitals.", "dipole_and_polarisability": "ωB97M-V without its VV10 term, in PySCF, with all electrons in x2c-TZVPPall and diffuse functions. The polarisability is the electronic part alone, from the dipole in small static fields."}, "checks_against_measurements": ["On 1 measured peak cross section of a transition metal's compound, BEB on Hartree–Fock's levels is off by 0.30 Å² (2.0%), but that is too few to judge. BEB on G₀W₀'s levels is off by 9.7%.", "The rates, and the cross sections away from the peak, aren't checked.", "On 23 measured first photoelectron bands of transition metals' compounds (mostly closed shells), G₀W₀ is off by a mean of 0.25 eV (2.6%) and at most 0.7 eV, which passes the limit of 5% that was set beforehand. Their deeper levels aren't checked.", "On 16 measured polarisabilities (of hydrides, halides, three metallocenes and OsO4), ωB97M-V is off by a mean of 0.31 Å³ (3.6%), which passes the limit of 6% that was set beforehand, as do its trends. It had no case like this one, so this counts as unchecked."], "vertical_ionisation_energy_eV": {"ωB97M-V": 10.11, "PBE0-D3(BJ)": 9.8, "r²SCAN-D4": 9.31, "B2GP-PLYP-D3(BJ)": 9.9}, "Hartree–Fock_orbitals_[binding_eV,kinetic_eV,electrons]": [[12.1, 66.1, 2, "moved to the ionisation energy"], [12.7, 52.7, 6], [12.8, 50.1, 2], [13.3, 49.0, 4], [16.6, 93.7, 2], [16.9, 80.1, 4], [17.1, 37.1, 4], [17.2, 50.7, 4], [17.4, 41.1, 4], [17.8, 48.5, 6], [18.2, 83.9, 4], [20.6, 66.1, 2], [21.0, 75.3, 4], [25.0, 78.2, 2], [25.2, 44.8, 6], [36.3, 72.8, 6], [43.2, 105.6, 4], [45.6, 92.3, 2], [53.3, 65.9, 6], [83.6, 37.6, 2], [308.2, 436.2, 8], [559.7, 794.4, 6], [715.6, 1013.4, 6]], "BEB_cross_section_Å²": {"12 eV": 0.152, "15 eV": 1.09, "20 eV": 3.91, "30 eV": 10.0, "50 eV": 16.3, "70 eV": 18.6, "100 eV": 19.3, "200 eV": 16.8, "500 eV": 10.6, "1000 eV": 6.65}, "its_peak": {"eV": 98, "Å²": 19.3}, "BEB_rate_coefficient_for_Maxwellian_electrons_m³_per_s": {"kT = 2 eV": {"value": 1.6e-16, "with_the_methods'_highest_and_lowest_ionisation_energies": [1.6e-16, 2.1e-16]}, "kT = 3 eV": {"value": 1.7e-15, "with_the_methods'_highest_and_lowest_ionisation_energies": [1.7e-15, 1.9e-15]}, "kT = 5 eV": {"value": 1.5e-14, "with_the_methods'_highest_and_lowest_ionisation_energies": [1.5e-14, 1.5e-14]}, "kT = 10 eV": {"value": 9.7e-14, "with_the_methods'_highest_and_lowest_ionisation_energies": [9.7e-14, 1e-13]}}, "on_G₀W₀'s_levels": {"G₀W₀_levels_[binding_eV,kinetic_eV,electrons,make-up]": [[10.3, 72.4, 2, "38% F 2p, 23% C 2p"], [10.9, 59.2, 2, "73% O 2p"], [11.3, 55.8, 6, "63% O 2p"], [11.8, 54.1, 4, "52% O 2p"], [14.1, 95.9, 2, "100% F 2p"], [14.6, 91.0, 4, "98% F 2p"], [15.6, 84.8, 4, "99% F 2p"], [15.7, 38.2, 12, "43% C 2p, 30% O 2p"], [16.0, 50.2, 6, "44% O 2p, 29% C 2p"], [17.8, 62.1, 2, "64% F 2p, 27% C 2p"], [18.7, 76.8, 4, "76% F 2p"], [22.0, 83.0, 2, "58% F 2p, 20% C 2s"], [22.3, 46.9, 6, "36% C 2s, 31% H 1s"], [30.6, 72.7, 6, "65% O 2s"], [36.7, 106.2, 4, "84% F 2s"], [39.1, 90.8, 2, "71% F 2s"], [45.3, 64.7, 6, "96% Ti 3p", "DFT's"], [70.5, 36.9, 2, "96% Ti 3s", "DFT's"], [282.0, 435.7, 8, "99% C 1s", "DFT's"], [523.3, 793.8, 6, "100% O 1s", "DFT's"], [673.8, 1012.8, 6, "100% F 1s", "DFT's"]], "BEB_cross_section_Å²": {"12 eV": 0.372, "15 eV": 1.89, "20 eV": 6.13, "30 eV": 13.3, "50 eV": 20.2, "70 eV": 22.5, "100 eV": 23.0, "200 eV": 19.7, "500 eV": 12.3, "1000 eV": 7.65}, "its_peak": {"eV": 92, "Å²": 23.1}, "BEB_rate_coefficient_for_Maxwellian_electrons_m³_per_s": {"kT = 2 eV": 2.9e-16, "kT = 3 eV": 2.9e-15, "kT = 5 eV": 2.2e-14, "kT = 10 eV": 1.3e-13}, "agreement": "Its first level, at 10.34 eV, is 2% above ωB97M-V's vertical ionisation energy. Its peak is 20% above that on Hartree–Fock's levels, and its rate at kT = 3 eV is 67% above theirs."}, "in_ωB97M-V": {"dipole_moment_D": 4.75, "mean_polarisability_Å³": 16.2}, "atoms_in_ωB97X-D3(BJ)_Å": "Ti 0.000 0.000 0.000; F 1.577 2.020 1.491; C 1.068 0.771 1.699; F 0.284 0.863 2.813; F 2.130 -0.012 2.053; C -0.259 -2.997 0.616; O -0.484 -1.610 0.545; H -1.183 -3.539 0.355; H 0.543 -3.300 -0.079; H 0.037 -3.271 1.641; C 1.782 0.648 -2.411; O 1.214 0.021 -1.286; H 1.862 -0.074 -3.240; H 2.791 1.012 -2.159; H 1.166 1.503 -2.737; C -2.666 1.523 0.004; O -1.326 1.152 -0.206; H -3.239 0.692 0.450; H -2.706 2.389 0.685; H -3.131 1.805 -0.955", "run_times": ["ωB97X-D3(BJ) relaxations of a neutral species, with its vibrations, and its single points in four functionals and with spin–orbit coupling, and its ions at that structure, its Hartree–Fock orbitals and its dipole in small fields, in PySCF (20 atoms): 1,541 s on 16 vCPUs (AMD EPYC).", "ωB97X-D3(BJ) single points of a neutral and its cation, with the neutral's Hartree–Fock orbitals and G0W0 levels, in PySCF (20 atoms): 453 s on 16 vCPUs (Intel Xeon)."]}